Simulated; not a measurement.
{"formula": "UICl2", "space_group": "Cmcm", "property": "electric field gradients and quadrupole couplings", "method": {"name": "r²SCAN+rVV10", "program": "dft", "known_error": "In our tests on 74 crystals, none a known magnet or with a U, 83 quadrupole couplings lay typically 10% from the measured ones, but small ones can be far off, and in four salts with nearly degenerate d orbitals Fe's Mössbauer splittings were mostly 1.6 to 3 times too large."}, "notes": ["The gradients are for atoms at rest. Vzz is the tensor's principal value of largest size. A coupling is the size of eQVzz/h, for the isotope's tabulated quadrupole moment Q (Stone, IAEA, INDC(NDS)-0833, 2021).", "Spin–orbit coupling is left out, which can move the gradients at and beside U and I. In our tests it moved some heavy elements' by next to nothing, and Bi's in Bi₂Se₃ by over half.", "The gradients are those of the magnetic state, whose order, uneven filling of the orbitals or slight distortion can give a site a gradient or an asymmetry that the structure's symmetry forbids. Where it makes a site's atoms differ, the largest is given. An NQR line leaves out the hyperfine field of that order, which would split it.", "The remaining notes are on the crystal's structure and ground state.", "A partly filled 5f shell has several states in r²SCAN, and a calculation can end in one that is up to 0.1 eV per atom above the lowest, with another gap and another ranking of the magnetic orders.", "The ground state's moments on uranium are the spins alone, without the orbital moments that spin–orbit coupling brings. The real moments on uranium, and their order, may be quite different, or they may vanish.", "r²SCAN puts the filled 5f levels of uranium too high and the empty ones too low, so the real gap may be much wider than r²SCAN's, as it was by 1.5 to 2 eV in our tests of three dioxides.", "With spin–orbit coupling a gap in r²SCAN+rVV10 is usually too narrow, so it needn't be nearer the real one than the gap without.", "r²SCAN+rVV10 can choose the wrong magnetic order, or give one to a crystal that really has none."], "caution": "The crystal's structure or ground state is in some doubt; see the notes after the results.", "structure": {"cell": {"a": 4.386, "b": 11.794, "c": 8.667}, "sites": [["U", "4c", 0, 0.258, 0.25], ["I", "4c", 0, 0.5523, 0.25], ["Cl", "8f", 0, 0.159, 0.5633]], "relaxed_in": "r²SCAN+rVV10", "starting_structure": "a calculated one from the Alexandria database"}, "values": {"sites": {"U": {"Vzz_1e21_V_per_m2": null}, "I": {"Vzz_1e21_V_per_m2": -25.9, "asymmetry": 0.6, "isotope": "127I", "quadrupole_coupling_size_MHz": 432, "highest_NQR_line_MHz": 122}, "Cl": {"Vzz_1e21_V_per_m2": -4.93, "asymmetry": 0.36, "Vzz_axis": "at 75° to its shortest bond (to U)", "isotope": "35Cl", "quadrupole_coupling_size_MHz": 9.73, "highest_NQR_line_MHz": 4.97}}}, "ground_state": {"method": "r²SCAN+rVV10", "program": "dft", "energy_above_hull_meV_per_atom": 14, "magnetic_order": "ferromagnetic"}, "notes_on_the_results": {"notes": ["In 10²¹ V/m², Vzz comes out as +17.9 (asymmetry 0.30) at U. That isn't given as a value, since the f shell may be partly filled, and this calculation can't be relied on for which of its orbitals are filled.", "By Löwdin's projections, Cl's p orbital along the axis of Vzz holds 1.85 electrons, and the two across it 1.76 each on average. These counts move charge from anions to cations, so they compare only between sites with like neighbours, and to about 0.03 electron. In our tests an imbalance of under 0.2 electron followed the gradient poorly.", "The remaining notes are on the crystal's structure and ground state.", "The crystal's relaxation moved far from the starting structure.", "The crystal's strongest bonds, judged by their lengths, formed layers before its relaxation, and now form a three-dimensional network."]}, "run_times": {"this_property": ["r²SCAN+rVV10 single point with electric field gradients (8 atoms, 384 k-points, spin-polarised): 40 s on 16 vCPUs (AMD EPYC).", "r²SCAN+rVV10 single point (8 atoms, 384 k-points, spin-polarised): 54 s on 16 vCPUs (Intel Xeon).", "Together these used 25 vCPU-minutes."]}}